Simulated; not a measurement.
{"formula": "La3Ni2Ga2", "space_group": "Pbcm", "property": "orbital make-up of the electronic states", "method": {"name": "r²SCAN, with Löwdin's projections of the states", "program": "our DFT code", "known_error": "In our tests on 61 crystals, our DFT code and VASP agreed within 0.05 eV on a centre and 1 point on a share nine times in ten, but another choice of orbitals often changes a share by 10 to 60% of itself, and typically moves a centre by 0.1 eV, or by 0.3 for an early metal's d and 0.7 for a metal's p."}, "notes": ["Our DFT code projects the states on free atoms' orbitals, made orthogonal by Löwdin's method, and our own script averages over energy, so counts and shares are approximate.", "A shell's centre is the mean energy of the middle 80% of its filled states, over all its element's atoms, and its marks are the means around their 10% and 90% points. Its count includes its share of the bonds, so a formally empty shell has one too.", "Energies are from the Fermi level, and states are counted down to −12 eV, or −17 for La 5d, Ga 4s and Ga 4p. A shell may have gaps between its marks, so its centre is a mean and needn't be a level. Weight in a distant band can pull a mark far out, and the centre too.", "Densities of states are of both spins, and are converged to about 5%, except beside narrow peaks and in dips. Those at the Fermi level are averaged over about 0.1 eV, so beside a steep edge they take in its tail.", "The rest of the states lies in shells that aren't named, such as most elements' outer s, or in no orbital, as between the atoms. Most metals' empty p shells aren't projected on, so their neighbours' counts and shares take in part of that weight.", "The d shell of La is wide enough to take in part of the neighbours' states, so its weight in the filled states and at the Fermi level can be too high.", "The f shell of La is empty in the free atom, so its count is mixed in from other states, and its weight in the filled states and at the Fermi level depends much on the projection."], "values": {"filled_shells": {"La 5d": {"electrons_per_atom": 2.3, "centre_eV": -1.99, "lower_mark_eV": -5.5, "upper_mark_eV": -0.3}, "La 4f": {"electrons_per_atom": 0.2, "centre_eV": -1.35, "lower_mark_eV": -3.3, "upper_mark_eV": -0.2}, "Ni 3d": {"electrons_per_atom": 8.8, "centre_eV": -1.92, "lower_mark_eV": -2.7, "upper_mark_eV": -1.1}, "Ga 4s": {"electrons_per_atom": 1.2, "centre_eV": -6.34, "lower_mark_eV": -7.1, "upper_mark_eV": -3.8}, "Ga 4p": {"electrons_per_atom": 2.3, "centre_eV": -1.84, "lower_mark_eV": -3.6, "upper_mark_eV": -0.4}}, "states_at_the_fermi_level_per_eV_per_atom": 0.66, "mean_states_per_eV_per_atom_in_ranges_from_the_fermi_level": {"−1.5 to 0 eV": 0.88, "−0.3 to 0 eV": 0.74, "0 to 0.3 eV": 0.59, "0 to 1.5 eV": 0.86}, "shares_at_the_fermi_level_percent": {"La 5d": 47, "Ga 4p": 20, "Ni 3d": 18, "La 4f": 6, "Ga 4s": 1, "the rest": 8}, "states_at_the_fermi_level_per_eV_per_atom_of_its_element": {"La 5d": 0.72, "La 4f": 0.09, "Ni 3d": 0.41, "Ga 4s": 0.02, "Ga 4p": 0.47}}, "structure": {"cell": {"a": 5.717, "b": 8.341, "c": 13.132}, "sites": [["La", "4d", 0.179, 0.253, 0.25], ["La", "8e", 0.3361, 0.5992, 0.5946], ["Ni", "8e", 0.1036, 0.5361, 0.0874], ["Ga", "4c", 0.1477, 0.25, 0], ["Ga", "4d", 0.3115, 0.6058, 0.25]], "relaxed_in": "r²SCAN", "starting_structure": "a calculated one from the Materials Project"}, "ground_state": {"method": "r²SCAN", "program": "our DFT code", "energy_above_hull_meV_per_atom": 9, "magnetic_order": "none"}, "notes_on_the_results": {"notes": ["Within 1.5 eV of the Fermi level the density of states, per eV and atom and averaged over about 0.1 eV, is highest (1.63) at the lower end of that range. Within 1.5 eV of the Fermi level it is lowest (0.56) at +0.15 eV."]}, "run_times": {"this_property": ["Our DFT code, r²SCAN single point with density of states (28 atoms, 90 k-points, 480-point k-mesh for the density of states): 2.8 min on 16 vCPUs (AMD EPYC)."]}}